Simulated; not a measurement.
{"formula": "Nb2O5", "space_group": "P2_1/m", "property": "band gap under pressure", "method": {"name": "r²SCAN+rVV10, from cells of slightly less and more volume with the shape and atoms relaxed, at 0 K", "program": "dft", "known_error": "In our tests of r²SCAN on nine mostly stiff crystals without moments, the gap's dE/d ln V was on average 1.0 eV from the measured one and its dE/dP 7 meV per GPa, though a soft crystal's error per GPa can be many times that."}, "notes": ["Its molecules, chains or layers are only weakly bound to one another, so the modulus, and any slope per GPa, is rough.", "The remaining notes are on the crystal's structure and ground state.", "In a wide-gap oxide of Ti, V, Nb, Ta, Mo or W, the gap in r²SCAN+rVV10 is typically 0 to 15% below the measured edge of absorption, by our tests."], "caution": "Some of these results are doubtful; see the notes after them.", "structure": {"cell": {"a": 6.658, "b": 3.792, "c": 6.843, "beta": 90.36}, "sites": [["Nb", "2e", 0.1984, 0.25, 0.106], ["Nb", "2e", 0.734, 0.25, 0.3088], ["O", "2e", 0.0327, 0.25, 0.3223], ["O", "2e", 0.251, 0.25, 0.7914], ["O", "2e", 0.459, 0.25, 0.1729], ["O", "2e", 0.6712, 0.25, 0.5511], ["O", "2e", 0.8585, 0.25, 0.9682]], "relaxed_in": "r²SCAN+rVV10", "starting_structure": "a calculated one from the Materials Project"}, "values": {"gap_slope_with_pressure_meV_per_GPa": -63.5, "gap_slope_with_log_volume_eV": 2.3, "least_direct_gap_slope_with_log_volume_eV": 0.92, "hydrostatic_bulk_modulus_GPa": 36.2}, "ground_state": {"method": "r²SCAN+rVV10", "program": "dft", "energy_above_hull_meV_per_atom": 68, "band_gap_eV": 3.05, "magnetic_order": "none"}, "notes_on_the_results": {"notes": ["With 2% less and more volume (steps of 0.02 in ln V), and the shape and atoms relaxed, the pressure changes by +0.74 and −0.71 GPa, which is a bulk modulus of 36.2 GPa. Each 1% of volume changes a by 0.03%, b by 0.10% and c by 0.86%, and the angles too.", "The r²SCAN+rVV10 gap changes by −45 meV when squeezed and by +47 meV when stretched, so dE/d ln V is 2.30 eV and dE/dP is −63.5 meV per GPa.", "The least direct gap changes by −19 meV when squeezed and by +18 meV when stretched, so its dE/d ln V is 0.92 eV and its dE/dP is −25.4 meV per GPa.", "A slope of under 1 eV in the volume is within the method's error, so even its sign is unsure.", "The remaining notes are on the crystal's structure and ground state.", "The crystal's relaxation moved far from the starting structure.", "The crystal lies 68 meV per atom above another structure of this formula, a measured one (COD 1528678) in space group C2/c."]}, "run_times": {"this_property": ["r²SCAN+rVV10 relaxation in a fixed cell, 9 runs (14 atoms, 216 k-points): from 9 s (1 step) to 22 s (7 steps) on 16 vCPUs, summing to 2.2 min.", "r²SCAN+rVV10 single point with band energies, 3 runs (14 atoms, bands at 72 k-points): from 6 s to 10 s (both of those: 48 k-points) on 16 vCPUs (AMD EPYC), summing to 25 s.", "Together these used 43 vCPU-minutes."]}}